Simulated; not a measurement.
{"formula": "Zr2As5", "space_group": "Cmcm", "property": "plasma frequency and Fermi velocity", "method": {"name": "r²SCAN+rVV10", "program": "The DFT code and BoltzTraP2 26.3.1", "known_error": "In our tests on 28 metals, its plasma frequencies missed the measured ones by 13% in the median and were mostly too high, most of all in the magnets Fe and FeSn, at 1.7 and 2.6 times the measured."}, "notes": ["BoltzTraP2 interpolated the bands from 15808 irreducible k-points. The sums over the Fermi surface are at 300 K, without spin–orbit coupling. The plasma frequency is Drude's, unscreened. All electrons are taken to have one mean free path λ, which isn't calculated. Correlations that make electrons heavier are left out."], "caution": "Some of these results are doubtful; see the notes after them.", "values": {"plasma_frequency_eV": 4.05, "rms_fermi_velocity_1e5_m_per_s": 5.8, "resistivity_times_mean_free_path_1e-16_ohm_m2": 20.1, "lowest_plasma_frequency_eV": 1.19, "highest_plasma_frequency_eV": 4.92, "resistivity_times_mean_free_path_along_best_axis_1e-16_ohm_m2": 13.7, "resistivity_times_mean_free_path_along_worst_axis_1e-16_ohm_m2": 147}, "structure": {"cell": {"a": 3.706, "b": 40.205, "c": 3.71}, "sites": [["Zr", "4c", 0, 0.1007, 0.25], ["Zr", "4c", 0, 0.3048, 0.25], ["As", "4c", 0, 0.172, 0.25], ["As", "4c", 0, 0.3762, 0.25], ["As", "4c", 0, 0.5451, 0.25], ["As", "4c", 0, 0.75, 0.25], ["As", "4c", 0, 0.9569, 0.25]], "relaxed_in": "r²SCAN+rVV10", "starting_structure": "a calculated one from the Open Quantum Materials Database"}, "ground_state": {"method": "r²SCAN+rVV10", "program": "dft", "energy_above_hull_meV_per_atom": 92, "magnetic_order": "none"}, "notes_on_the_results": {"notes": ["The plasma frequency is 4.92 eV along a, 4.86 along c and 1.19 along b, with a root mean square of 4.05. On their own k-mesh, these sums have 0.37 states per eV and atom at the Fermi level.", "The resistivity times λ is 13.7 × 10⁻¹⁶ Ω m² along a, 14.3 along c and 147 along b, with a harmonic mean of 20.1.", "These figures aren't quite converged: between the two densest k-meshes that were used, the lowest, the middle and the highest plasma frequency differ by 0.07, 0.05 and 0.05 eV, and their root mean square by 1%."]}, "run_times": {"this_property": ["r²SCAN+rVV10 single point with band energies, 29 runs (14 atoms, 180 k-points): from 32 s (bands at 108 k-points) to 2.7 min (bands at 1,482 k-points) on 16 vCPUs (Intel Xeon), summing to 45 min.", "BoltzTraP2, band interpolation and Boltzmann transport, 5 runs (14 atoms): from 4 s (9 bands, 108 irreducible k-points) to 56 s (8 bands, 2,964 irreducible k-points) on 4 vCPUs (AMD EPYC), summing to 82 s.", "BoltzTraP2, band interpolation and Boltzmann transport, 2 runs (14 atoms, 9 bands): 6.1 min (7,844 irreducible k-points) and 13 min (15,808 irreducible k-points) on 32 vCPUs (AMD EPYC).", "Together these used 23 vCPU-hours."]}}